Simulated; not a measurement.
{"formula": "Sr2Cu2CoO2Se2", "space_group": "I4/mmm", "property": "phonon spectrum", "method": {"name": "harmonic phonons by finite displacements in r²SCAN", "program": "The DFT code for the forces and phonopy 4.13 for the interpolation, with our own scripts for the force constants and sums", "known_error": "In our tests of r²SCAN on magnetic insulators, mostly with a U, the highest optical frequency at Γ, without any longitudinal shift, was typically 1% from the measured one and at worst 35% (17 crystals), and the entropy, which lacks the spins' part, up to 22% too low (4)."}, "notes": ["The force constants are from frozen waves at 5 distinct wavevectors, on a superlattice that is at least 8 Å across.", "Its magnetic state has less symmetry than its space group, as has any distortion that comes with it, which can split modes, and where it makes two kinds of one named point, the softer is listed.", "The LO–TO splitting is from Born charges and ε∞ found by perturbation theory with PBEsol+U, on the crystal as relaxed in PBEsol+U, with a U of 3.32 eV on Co, so the longitudinal modes and the highest frequency are less sure than the rest.", "The optical frequencies at Γ are without the shift of the longitudinal modes.", "On a superlattice under 10 Å across the displacements may be off by 5% or more, since it has few of the long waves on which they rest.", "The sums over the modes are given whether or not the crystal survives to each temperature, and leave out anharmonicity, thermal expansion and the spins' part.", "An instability between the calculated wavevectors could be missed, as could a weak one to a uniform strain.", "The Debye temperature is that of a Debye spectrum with the same mean frequency, and can lie far from the usual one, which rests on the sound waves.", "The dispersion's lines are in the reciprocal axes of the conventional cell, and run from Γ up to the wave that doubles the primitive cell. A point with * is interpolated, which is least sure for the lowest branches, and can make a real mode imaginary. At ζ = 0 the longitudinal modes have their shift for that direction. On a superlattice under 10 Å across, a low mode with * can be off by half or more, as one was in our test of HfVGe. The moments make some equivalent directions unlike. Each line is only one of those, and its indices don't say which.", "Wavevectors q are in the reciprocal axes of the conventional cell.", "The remaining notes are on the crystal's structure and ground state.", "r²SCAN can choose the wrong magnetic order, or give one to a crystal that really has none."], "caution": "The crystal's structure or ground state is in some doubt; see the notes after the results.", "values": {"has_imaginary_modes": false, "highest_frequency_cm-1": 590, "optical_frequencies_at_gamma_cm-1": [42, 42, 64, 73, 73, 100, 107, 107, 129, 132, 132, 139, 165, 165, 165, 172, 172, 204, 240, 287, 287, 330, 502, 502], "highest_longitudinal_frequency_at_gamma_cm-1": 517, "frequencies_at_zone_boundary_cm-1": {"q = (0, 0, 1)": [26, 26, 44, 44, 61, 65, 69, 69, 100, 101, 101, 117, 132, 132, 160, 163, 163, 175, 175, 179, 203, 241, 287, 287, 394, 502, 502], "q = (1/2, 0, 1/2)": [47, 50, 56, 67, 79, 84, 89, 95, 111, 117, 131, 144, 148, 155, 156, 163, 165, 175, 184, 184, 244, 255, 261, 344, 393, 478, 518], "q = (1/2, 1/2, 0)": [59, 59, 71, 75, 85, 85, 96, 111, 113, 121, 122, 123, 143, 144, 163, 170, 171, 173, 173, 180, 181, 205, 274, 274, 313, 462, 590]}, "dispersion_cm-1": {"(ζ, 0, 0)": {"ζ = 0": [0, 0, 0, 42, 42, 64, 73, 73, 100, 107, 107, 129, 132, 139, 142, 165, 165, 165, 172, 184, 204, 240, 287, 330, 344, 502, 517], "ζ = 1/2*": [49, 49, 55, 69, 78, 84, 88, 96, 111, 117, 131, 144, 149, 153, 157, 162, 165, 175, 182, 185, 243, 255, 261, 344, 393, 478, 518], "ζ = 1": [26, 26, 44, 44, 61, 65, 69, 69, 100, 101, 101, 117, 132, 132, 160, 163, 163, 175, 175, 179, 203, 241, 287, 287, 394, 502, 502]}, "(ζ, ζ, 0)": {"ζ = 0": [0, 0, 0, 42, 42, 64, 73, 73, 100, 107, 107, 129, 132, 139, 142, 165, 165, 165, 172, 184, 204, 240, 287, 330, 344, 502, 517], "ζ = 1/4*": [49, 55, 60, 69, 73, 74, 81, 87, 111, 117, 139, 140, 152, 158, 159, 162, 165, 168, 172, 212, 226, 237, 271, 291, 426, 434, 566], "ζ = 1/2": [59, 59, 69, 75, 85, 85, 89, 111, 113, 121, 122, 123, 144, 145, 163, 170, 171, 173, 173, 180, 181, 205, 274, 274, 313, 462, 590]}, "(0, 0, ζ)": {"ζ = 0": [0, 0, 0, 42, 42, 73, 73, 82, 100, 107, 107, 129, 132, 132, 165, 165, 165, 165, 172, 172, 204, 240, 287, 287, 392, 502, 502], "ζ = 1/2*": [19, 19, 35, 42, 42, 71, 72, 78, 100, 104, 104, 123, 132, 132, 161, 164, 164, 174, 174, 174, 204, 241, 287, 287, 393, 502, 502], "ζ = 1": [26, 26, 44, 44, 61, 65, 69, 69, 100, 101, 101, 117, 132, 132, 160, 163, 163, 175, 175, 179, 203, 241, 287, 287, 394, 502, 502]}}, "density_of_states": {"bin_width_cm-1": 40, "percent_of_modes": [1, 19, 17, 19, 18, 6, 5, 3, 2, 2, 2, 2, 1, 2, 1]}, "mean_frequency_cm-1": 177, "mean_frequency_by_element_cm-1": {"Sr": 134, "Cu": 89, "Co": 184, "O": 345, "Se": 138}, "debye_temperature_of_the_mean_frequency_K": 340, "widest_gap_cm-1": 0, "zero_point_energy_meV_per_atom": 32.9, "vibrational_free_energy_meV_per_atom": {"50 K": 32, "100 K": 28, "200 K": 7, "298 K": -25, "600 K": -163, "1000 K": -406}, "vibrational_entropy_J_per_K_mol_atoms": {"50 K": 4.7, "100 K": 13.1, "200 K": 26.2, "298 K": 35.1, "600 K": 51.7, "1000 K": 64.3}, "isochoric_heat_capacity_J_per_K_mol_atoms": {"50 K": 8.4, "100 K": 15.9, "200 K": 21.3, "298 K": 23.0, "600 K": 24.4, "1000 K": 24.7}, "isochoric_specific_heat_at_298_K_J_per_g_K": 0.376, "mean_on_site_force_constant_N_per_m": {"Sr": 103, "Cu": 35, "Co": 147, "O": 128, "Se": 100}, "rms_displacement_along_one_axis_at_298_K_Å": {"Sr": 0.089, "Cu": 0.152, "Co": 0.102, "O": 0.097, "Se": 0.102}, "rms_displacement_along_one_axis_at_0_K_Å": {"Sr": 0.041, "Cu": 0.059, "Co": 0.046, "O": 0.062, "Se": 0.044}, "rms_displacement_by_axis_at_298_K_Å": {"Sr": {"c": 0.091, "perpendicular to c": 0.087}, "Cu": {"c": 0.131, "perpendicular to c": 0.161}, "Co": {"c": 0.147, "perpendicular to c": 0.069}, "O": {"c": 0.128, "perpendicular to c": 0.078}, "Se": {"c": 0.108, "perpendicular to c": 0.099}}}, "structure": {"cell": {"a": 4.031, "c": 18.382}, "sites": [["Sr", "4e", 0, 0, 0.4119], ["Cu", "4d", 0, 0.5, 0.25], ["Co", "2a", 0, 0, 0], ["O", "4c", 0, 0.5, 0], ["Se", "4e", 0, 0, 0.1689]], "relaxed_in": "r²SCAN", "starting_structure": "a measured one from the Crystallography Open Database"}, "ground_state": {"method": "r²SCAN", "program": "dft", "energy_above_hull_meV_per_atom": 36, "magnetic_order": "antiferromagnetic"}, "notes_on_the_results": {"notes": ["The zone's boundary is listed only where a wave doubles the cell. The softest mode there has 36% of its kinetic energy on Cu, 27% on Se and 25% on Sr, and moves the atoms mostly perpendicular to c. Cu moves furthest.", "The spectrum has no gap wider than 6 cm⁻¹.", "The forces are those of its calculated antiferromagnetic order at 0 K.", "The remaining notes are on the crystal's structure and ground state.", "Without a U, the gap in r²SCAN of a compound with moments on an open d shell can be several times too narrow."]}, "run_times": {"this_property": ["r²SCAN single point, 44 runs (spin-polarised): from 2.4 min (18 atoms, 96 k-points) to 13 min (36 atoms, 48 k-points) on 16 vCPUs (AMD EPYC), summing to 4.3 h.", "PBEsol+U single point, 4 runs (18 atoms, spin-polarised): from 9 s (24 k-points, light settings) to 15 s (36 k-points) on 4 vCPUs (AMD EPYC), summing to 45 s.", "PBEsol+U single point, 2 runs (18 atoms, spin-polarised): 20 s (160 k-points) and 31 s (192 k-points) on 16 vCPUs (AMD EPYC).", "PBEsol+U search for the lowest filling of the orbitals, 2 runs (18 atoms, 15 k-points, spin-polarised, light settings): 5 to 55 s each on 4 vCPUs (AMD EPYC).", "PBEsol+U relaxation (18 atoms, 75 k-points, spin-polarised, 6 steps): 24 s on 16 vCPUs (AMD EPYC).", "PBEsol+U single point with band energies, 2 runs (18 atoms, 160 k-points, spin-polarised): 20 s (bands at 4 k-points) and 38 s (bands at 99 k-points) on 16 vCPUs (AMD EPYC).", "PBEsol+U DFPT permittivity and Born charges with their ground state, 2 runs (18 atoms, spin-polarised): 12 min (72 k-points, 576-point k-mesh for the field's response in a reduced basis) and 24 min (288 k-points, 672-point k-mesh for the field's response in a reduced basis) on 32 vCPUs (Intel Xeon).", "phonopy, phonon spectrum and thermal properties from given force constants (9 atoms): 2 s on 4 vCPUs (AMD EPYC).", "phonopy, phonon density of states from given force constants (9 atoms): 1 s on 4 vCPUs (AMD EPYC).", "phonopy, phonon dispersion from given force constants (9 atoms): 1 s on 4 vCPUs (AMD EPYC).", "Together these used 90 vCPU-hours."]}}